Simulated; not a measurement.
{"material": "amorphous SiO₂/largely crystalline HfO₂ with an oxide layer of 50% La and 50% Pa", "family": "dipole layers between amorphous silica and largely crystalline hafnia", "design": {"dopant": "La", "codopant": "Pa", "share": 50}, "added_cations_1e14_per_cm2": {"La": 3.63, "Pa": 3.63}, "method": "Learned potentials made this structure. NEP89 quenched the two films, and PET-MAD relaxed them, and then, with every mass set to 25 u, melted the middle of the stack at 5000 K, held it at 3200 K for 4.5 ps, cooled it to 1400 K in 9 ps and then to 100 K, and relaxed it. r²SCAN at 500 eV (PAW, Γ point, dipole correction) then relaxed it for up to 12 steps, towards 0.12 eV/Å. Atoms tagged 0 stayed where the potentials put them, and those tagged 2 moved as one body. The undoped stacks' and crystalline oxides' values were calculated beforehand in the DFT code, with the same PAW files. A threshold shift is the vacuum step of a blank, which is the same stack with a layer of HfO₂, less this stack's.", "check_against_measurements": "This method missed its check: for six elements, differences between mean shifts were 0.32 V off, where 0.25 was allowed and predicting no change gives 0.44. That supports a large change's direction, and not its size. The other quantities are unchecked. No measured shift was compared for Pa.", "limits": "There is no silicon channel, gate metal or fixed charge, and the layer was put at the interface by hand. The potentials have no explicit long-range electrostatics. PET-MAD's energies favour large dipoles more than r²SCAN's do, so it probably exaggerates differences between layers. The slab's free faces can set its gap. The melt's height is fixed by an assumed volume for each oxide, which the added thickness mostly repeats.", "note": "This is one small glass. Its step scatters from glass to glass by 0.6 to 1.2 V, depending on the layer, so only the mean of many is a prediction. A state's shares are as the DFT code divides it among the atoms, and another division would give other shares.", "zero_of_the_shifts": "The blank only adds HfO₂ to HfO₂, which should shift nothing, yet its vacuum step lies 0.26 ± 0.05 V from that of the stack with no layer, for an unknown cause. So the zero of these shifts is unsure by about that much, and those from the blank were mostly more negative than the measured ones.", "threshold_shift_of_all_cells_V": {"mean": -0.387, "standard_error": 0.07, "cells": 128, "mean_from_the_stack_with_no_layer": -0.122}, "r2SCAN": {"vacuum_step_hafnia_less_silica_eV": -1.177, "slab_gap_eV": 3.126, "highest_filled_state_shares": {"O": 0.93, "Si": 0.0, "Hf": 0.04, "La": 0.01, "Pa": 0.02}, "lowest_empty_state_shares": {"O": 0.1, "Si": 0.0, "Hf": 0.0, "La": 0.0, "Pa": 0.89}, "threshold_shift_V": 0.63, "largest_force_left_eV_per_angstrom": 0.753, "dopants": {"La": {"effective_coordination_number": 4.65, "oxygen_bond_angstrom": 2.384, "share_of_its_oxygens_on_Si": 0.48, "share_of_its_oxygens_on_Hf": 0.52}, "Pa": {"effective_coordination_number": 5.16, "oxygen_bond_angstrom": 2.158, "share_of_its_oxygens_on_Si": 0.32, "share_of_its_oxygens_on_Hf": 0.59}}, "Si_O_Si_bridges": 41, "oxygens_on_one_Si": 14, "O_O_bonds": 0}, "structure_from_the_learned_potentials": {"cell_angstrom": [10.5, 10.5, 30.0], "elements": "O O Si Si O O O O O Si O O O Si Si Si O O Si O Si O O Si O Si O Si O O O O O O O Si Si O Si O Si Si Si O O O Si Si O Si O O O O Si O O Si O O O O O O Si O O O O O Si O Hf O O O O Hf Hf Hf O O O O O Hf O Hf O Hf O O O O Hf Hf O O Hf O O O Hf Hf Hf O O O O Hf O O Hf O O Hf Hf O O O O O O O O Hf O Hf O O O O Hf O O O Hf Hf O Hf O O Hf O La La O O O O O Pa O O O O O O Pa La O Pa La O O O Pa O", "tags": "010111000101001111101011001110110110000000100001010000011011101101010011221212221111212121112222121211121222112221121122122111121112122122211212111111111111111111111111", "positions_angstrom": [[4.548, 9.423, 6.379], [9.476, 3.661, 9.562], [1.286, 8.733, 8.988], [1.429, 1.057, 10.044], [3.82, 5.396, 18.739], [4.775, 1.345, 14.029], [8.358, 1.677, 8.549], [8.595, 7.397, 7.843], [8.01, 4.345, 7.654], [4.318, 6.898, 10.306], [7.079, 8.586, 5.89], [9.831, 9.977, 12.395], [4.397, 6.359, 8.766], [4.321, 5.8, 7.27], [5.791, 8.6, 12.03], [4.63, 2.949, 14.158], [8.985, 8.634, 10.209], [7.085, 4.14, 10.924], [8.67, 4.56, 10.654], [0.946, 1.65, 8.531], [9.325, 7.339, 9.291], [2.76, 8.645, 8.301], [5.844, 1.175, 9.756], [2.236, 2.615, 15.86], [8.089, 6.135, 5.663], [7.242, 4.876, 6.31], [4.749, 7.116, 16.692], [4.346, 1.836, 9.843], [5.645, 3.246, 15.409], [6.336, 0.711, 5.407], [3.046, 1.074, 10.438], [2.896, 7.442, 10.86], [6.229, 2.314, 7.447], [5.468, 8.056, 10.538], [3.814, 9.456, 17.858], [0.662, 1.818, 6.92], [0.393, 9.435, 6.313], [3.767, 2.085, 8.381], [6.037, 2.273, 5.849], [2.039, 2.406, 6.345], [8.977, 3.139, 8.118], [6.831, 1.205, 8.447], [7.298, 3.566, 15.446], [0.237, 0.528, 6.014], [6.647, 10.227, 7.826], [4.456, 2.57, 5.708], [3.451, 2.866, 6.964], [8.945, 8.743, 11.854], [1.895, 8.942, 5.872], [4.264, 10.298, 13.722], [9.952, 2.892, 6.836], [6.951, 3.549, 5.338], [3.434, 4.455, 7.246], [9.718, 8.455, 5.72], [8.378, 7.651, 6.255], [4.576, 3.215, 10.609], [0.63, 1.7, 11.247], [3.227, 8.516, 6.727], [7.948, 10.399, 17.315], [9.469, 4.381, 12.037], [8.253, 3.33, 14.173], [3.613, 6.975, 6.399], [5.261, 3.838, 12.977], [2.178, 3.837, 16.949], [6.135, 9.835, 6.329], [8.724, 6.069, 10.076], [0.512, 7.299, 9.165], [5.031, 10.003, 12.311], [0.296, 9.447, 7.926], [5.799, 5.492, 6.703], [5.524, 4.235, 11.408], [1.276, 9.841, 10.186], [1.454, 0.171, 23.133], [5.289, 8.925, 22.654], [9.748, 3.881, 17.223], [0.086, 0.175, 24.606], [1.116, 2.134, 18.839], [9.291, 1.92, 24.233], [1.453, 7.171, 23.132], [9.291, 8.919, 24.236], [2.681, 10.082, 13.536], [4.894, 9.549, 15.028], [3.868, 0.142, 20.466], [8.875, 9.309, 19.981], [5.334, 7.174, 24.612], [7.717, 7.468, 19.299], [8.146, 0.17, 24.661], [5.143, 5.514, 20.416], [2.566, 1.921, 22.849], [0.053, 5.408, 20.615], [3.672, 2.08, 18.839], [6.351, 9.007, 19.007], [0.086, 7.174, 24.606], [8.146, 3.671, 24.66], [4.038, 8.92, 24.237], [6.702, 7.171, 23.138], [6.444, 7.248, 21.063], [0.039, 5.427, 22.648], [9.176, 8.934, 16.26], [7.814, 1.921, 22.849], [1.255, 7.082, 21.103], [9.94, 7.328, 15.273], [9.662, 1.476, 16.756], [1.454, 3.671, 23.132], [5.067, 9.054, 20.601], [8.145, 7.17, 24.662], [5.334, 0.173, 24.61], [7.815, 5.422, 22.849], [6.614, 5.783, 18.985], [4.983, 1.994, 20.477], [7.816, 8.92, 22.85], [5.334, 3.673, 24.612], [4.038, 5.42, 24.238], [7.384, 8.411, 15.519], [9.069, 1.601, 19.076], [4.039, 1.92, 24.239], [7.63, 0.188, 19.273], [9.329, 0.321, 15.171], [0.039, 8.925, 22.649], [5.288, 5.426, 22.654], [1.052, 5.294, 18.893], [0.086, 3.672, 24.604], [2.893, 3.672, 24.66], [9.289, 6.89, 20.391], [0.381, 4.913, 14.612], [10.463, 2.116, 20.487], [6.394, 3.687, 20.864], [6.703, 0.17, 23.138], [6.465, 0.244, 21.036], [1.324, 3.64, 20.961], [0.706, 2.174, 15.458], [2.894, 0.171, 24.66], [3.315, 7.375, 18.127], [0.039, 1.926, 22.647], [2.567, 8.921, 22.846], [0.875, 0.182, 20.825], [9.29, 5.421, 24.234], [6.702, 3.671, 23.138], [5.287, 1.926, 22.654], [2.59, 3.798, 19.108], [3.931, 3.791, 20.68], [2.893, 7.171, 24.659], [0.219, 8.712, 20.488], [2.566, 5.421, 22.847], [5.487, 0.604, 16.593], [10.02, 1.715, 13.223], [7.413, 5.139, 15.869], [1.89, 6.861, 16.801], [4.046, 7.426, 20.097], [3.018, 1.299, 16.448], [7.682, 2.434, 16.576], [0.397, 5.503, 16.771], [4.864, 5.666, 11.212], [6.234, 1.698, 18.865], [1.624, 8.667, 19.012], [7.299, 6.278, 13.431], [3.082, 3.208, 14.557], [8.973, 7.532, 17.739], [9.171, 5.695, 13.817], [7.673, 3.716, 18.715], [5.1, 7.627, 13.164], [5.958, 7.067, 15.054], [1.566, 8.584, 12.329], [0.254, 10.359, 17.361], [7.38, 8.824, 12.275], [9.302, 3.833, 20.411], [2.262, 0.245, 18.477], [9.808, 7.448, 12.412]]}, "structure_after_r2SCAN": {"cell_angstrom": [10.5, 10.5, 30.0], "elements": "O O Si Si O O O O O Si O O O Si Si Si O O Si O Si O O Si O Si O Si O O O O O O O Si Si O Si O Si Si Si O O O Si Si O Si O O O O Si O O Si O O O O O O Si O O O O O Si O Hf O O O O Hf Hf Hf O O O O O Hf O Hf O Hf O O O O Hf Hf O O Hf O O O Hf Hf Hf O O O O Hf O O Hf O O Hf Hf O O O O O O O O Hf O Hf O O O O Hf O O O Hf Hf O Hf O O Hf O La La O O O O O Pa O O O O O O Pa La O Pa La O O O Pa O", "tags": "010111000101001111101011001110110110000000100001010000011011101101010011221212221111212121112222121211121222112221121122122111121112122122211212111111111111111111111111", "positions_angstrom": [[4.548, 9.423, 6.379], [9.539, 3.693, 9.527], [1.286, 8.733, 8.988], [1.492, 1.044, 10.006], [4.461, 6.103, 18.759], [4.659, 1.508, 13.577], [8.358, 1.677, 8.549], [8.595, 7.397, 7.843], [8.01, 4.345, 7.654], [4.408, 6.847, 10.311], [7.079, 8.586, 5.89], [9.747, 10.192, 12.376], [4.397, 6.359, 8.766], [4.321, 5.8, 7.27], [5.85, 8.549, 12.036], [4.998, 2.953, 14.123], [9.007, 8.713, 10.165], [7.203, 4.105, 10.853], [8.761, 4.608, 10.619], [0.946, 1.65, 8.531], [9.333, 7.384, 9.285], [2.76, 8.645, 8.301], [5.868, 1.173, 9.757], [2.698, 3.149, 16.013], [8.089, 6.135, 5.663], [7.242, 4.876, 6.31], [5.253, 7.779, 16.817], [4.377, 1.833, 9.849], [6.214, 2.786, 15.225], [6.336, 0.711, 5.407], [3.102, 1.004, 10.404], [3.0, 7.379, 10.895], [6.229, 2.314, 7.447], [5.568, 7.983, 10.544], [4.417, 10.007, 18.088], [0.662, 1.818, 6.92], [0.393, 9.435, 6.313], [3.767, 2.085, 8.381], [6.037, 2.273, 5.849], [2.039, 2.406, 6.345], [8.977, 3.139, 8.118], [6.831, 1.205, 8.447], [7.581, 3.71, 15.494], [0.237, 0.528, 6.014], [6.647, 10.227, 7.826], [4.456, 2.57, 5.708], [3.451, 2.866, 6.964], [8.99, 8.896, 11.803], [1.895, 8.942, 5.872], [4.298, 10.425, 13.611], [9.952, 2.892, 6.836], [6.951, 3.549, 5.338], [3.434, 4.455, 7.246], [9.718, 8.455, 5.72], [8.378, 7.651, 6.255], [4.641, 3.156, 10.713], [0.768, 1.785, 11.206], [3.227, 8.516, 6.727], [8.624, 10.884, 17.343], [9.619, 4.533, 11.981], [8.616, 3.738, 14.248], [3.613, 6.975, 6.399], [5.639, 3.916, 13.002], [2.664, 4.484, 16.974], [6.135, 9.835, 6.329], [8.73, 6.126, 10.081], [0.512, 7.299, 9.165], [4.945, 9.882, 12.216], [0.296, 9.447, 7.926], [5.799, 5.492, 6.703], [5.666, 4.196, 11.404], [1.276, 9.846, 10.184], [2.065, 0.937, 23.143], [5.9, 9.692, 22.664], [10.041, 5.139, 17.093], [0.697, 0.941, 24.616], [1.72, 2.964, 18.944], [9.902, 2.687, 24.243], [2.064, 7.938, 23.142], [9.902, 9.686, 24.246], [2.711, 10.105, 13.596], [5.093, 9.763, 14.863], [4.469, 0.882, 20.547], [9.429, 10.047, 20.009], [5.945, 7.94, 24.622], [8.343, 8.212, 19.34], [8.757, 0.937, 24.672], [5.771, 6.239, 20.438], [3.177, 2.687, 22.86], [0.708, 6.188, 20.594], [4.243, 2.83, 18.946], [6.927, 9.742, 18.955], [0.698, 7.94, 24.617], [8.757, 4.438, 24.67], [4.649, 9.686, 24.247], [7.314, 7.938, 23.148], [7.077, 8.042, 21.061], [0.65, 6.193, 22.659], [9.361, 9.26, 16.078], [8.425, 2.688, 22.86], [1.864, 7.849, 21.133], [10.209, 7.656, 15.187], [10.22, 1.808, 16.769], [2.065, 4.438, 23.142], [5.654, 9.769, 20.592], [8.756, 7.937, 24.673], [5.945, 0.939, 24.621], [8.426, 6.188, 22.859], [7.249, 6.534, 19.012], [5.606, 2.76, 20.505], [8.428, 9.687, 22.86], [5.946, 4.439, 24.622], [4.649, 6.187, 24.248], [7.51, 8.924, 15.679], [9.659, 2.3, 19.063], [4.65, 2.686, 24.249], [8.198, 0.939, 19.276], [10.016, 0.545, 15.198], [0.65, 9.692, 22.66], [5.899, 6.192, 22.665], [1.772, 6.209, 18.867], [0.697, 4.439, 24.615], [3.504, 4.438, 24.67], [9.914, 7.663, 20.431], [0.957, 5.546, 14.394], [11.022, 2.906, 20.482], [7.012, 4.435, 20.88], [7.314, 0.936, 23.149], [7.086, 0.947, 21.047], [1.919, 4.449, 20.992], [1.148, 2.762, 15.594], [3.505, 0.937, 24.671], [3.722, 8.02, 18.303], [0.65, 2.692, 22.658], [3.178, 9.688, 22.856], [1.487, 0.942, 20.82], [9.901, 6.187, 24.244], [7.313, 4.438, 23.148], [5.898, 2.693, 22.664], [3.188, 4.536, 19.157], [4.539, 4.558, 20.734], [3.504, 7.937, 24.67], [0.779, 9.47, 20.52], [3.177, 6.188, 22.858], [6.034, 0.233, 16.638], [10.238, 1.844, 13.13], [7.085, 5.178, 16.003], [2.516, 7.665, 16.66], [4.632, 8.1, 20.221], [3.422, 1.83, 16.663], [8.395, 2.919, 16.648], [1.049, 6.31, 16.669], [4.987, 5.607, 11.174], [6.833, 2.427, 18.916], [2.196, 9.338, 19.089], [7.711, 6.64, 13.833], [3.649, 3.607, 14.742], [9.609, 8.149, 17.74], [9.606, 5.89, 13.761], [8.22, 4.427, 18.598], [5.314, 7.552, 13.226], [6.193, 7.228, 15.155], [1.743, 8.572, 12.325], [1.028, 11.19, 17.697], [7.424, 8.876, 12.24], [9.944, 4.641, 20.256], [2.885, 1.006, 18.68], [9.938, 7.63, 12.333]]}, "run_times": ["melt and quench of 2 cells with the learned potential PET-MAD, 64 runs (168 atoms): 1,933 to 6,230 s each on 4 vCPUs (AMD EPYC, Intel Xeon).", "r²SCAN relaxation, 128 runs (168 atoms): 371 to 2,107 s each on 16 vCPUs (AMD EPYC, Intel Xeon).", "HSE06 single point, 4 runs (168 atoms): 621 to 896 s each on 16 vCPUs (AMD EPYC, Intel Xeon)."]}